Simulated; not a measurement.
{"formula": "BaAgNiF6", "space_group": "C2", "property": "lattice thermal conductivity", "of": {"temperature_K": 300}, "method": {"name": "harmonic phonons by finite displacements in r²SCAN+U", "program": "Our DFT code for the forces and phonopy 4.13 for the interpolation, with our own scripts for the force constants and sums", "known_error": "In our tests of r²SCAN, 11 of 136 crystals with a measured structure had an imaginary mode, and in 7 crystals whose lowest mode was at 20i to 73i cm⁻¹, VASP's lay within 9 cm⁻¹ of it."}, "notes": ["Wavevectors q are in the reciprocal axes of the conventional cell. After ≡ comes the shortest equivalent one.", "The remaining notes are on the crystal's structure and ground state.", "r²SCAN+U can choose the wrong magnetic order, or give one to a crystal that really has none."], "caution": "The crystal's structure or ground state is in some doubt; see the notes after the results.", "structure": {"cell": {"a": 5.734, "b": 9.434, "c": 5.534, "beta": 91.91}, "sites": [["Ag", "2a", 0, 0, 0], ["Ba", "2b", 0, 0.3292, 0.5], ["Ni", "2a", 0, 0.6629, 0], ["F", "4c", 0.1307, 0.8257, 0.2051], ["F", "4c", 0.1453, 0.5272, 0.2281], ["F", "4c", 0.1995, 0.1581, 0.1872]], "relaxed_in": "r²SCAN+U (U = 2.4 eV on Ni)", "starting_structure": "a calculated one from the Alexandria database"}, "values": {"conductivity_W_per_m_K": null}, "ground_state": {"method": "r²SCAN+U", "program": "our DFT code", "energy_above_hull_meV_per_atom": 63, "magnetic_order": "antiferromagnetic", "kind_of_order_is_decided_in_this_method": false}, "notes_on_the_results": {"notes": ["No conductivity was calculated, since the Boltzmann equation needs every phonon to be real.", "There are imaginary modes at 2 of the 6 wavevectors that were calculated. The lowest calculated mode is 41i cm⁻¹ at q = (1, 0, 1/2) ≡ (0, 1, 1/2). It has 52% of its kinetic energy on F, 29% on Ba and 11% on Ag. F moves furthest. So the crystal would distort at 0 K, unless zero-point motion prevents it. Heat can make such a structure stable, which harmonic phonons can't show.", "The remaining notes are on the crystal's structure and ground state.", "The magnetic order is undecided, since the lowest states are too close to rank with confidence.", "The crystal has moments on Ag, which has no U, and in our tests on such compounds the gap in r²SCAN+U was typically a third of HSE06's."]}, "run_times": {"this_property": ["Our DFT code, r²SCAN+U single point, 131 runs (spin-polarised): from 37 s (18 atoms, 180 k-points) to 4.2 min (36 atoms, 90 k-points) on 16 vCPUs, summing to 4.9 h.", "Our DFT code, PBEsol+U single point, 4 runs (18 atoms, spin-polarised): from 13 s (16 k-points, light settings) to 29 s (36 k-points) on 4 vCPUs (AMD EPYC), summing to 82 s.", "Our DFT code, PBEsol+U single point (18 atoms, 128 k-points, spin-polarised): 32 s on 16 vCPUs (AMD EPYC).", "Our DFT code, PBEsol+U search for the lowest filling of the orbitals, 2 runs (18 atoms, 8 k-points, spin-polarised, light settings): 8 to 42 s each on 4 vCPUs (AMD EPYC).", "Our DFT code, PBEsol+U relaxation (18 atoms, 36 k-points, spin-polarised, 6 steps): 20 s on 16 vCPUs (AMD EPYC).", "Our DFT code, PBEsol+U single point with band energies, 2 runs (18 atoms, 128 k-points, spin-polarised): 32 s (bands at 38 k-points) and 48 s (bands at 98 k-points) on 16 vCPUs (AMD EPYC).", "Our DFT code, PBEsol+U DFPT permittivity and Born charges with their ground state (18 atoms, 60 k-points, further k-points of its own for the field's response, spin-polarised): 59 s on 16 vCPUs (AMD EPYC).", "phonopy, phonon spectrum and thermal properties from given force constants (9 atoms): 3 s on 4 vCPUs (Intel Xeon).", "phonopy, phonon density of states from given force constants (9 atoms): 3 s on 4 vCPUs (Intel Xeon).", "Together these used 79 vCPU-hours."]}}